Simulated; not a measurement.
{"formula": "TiO2", "space_group": "Pnma", "property": "effective masses", "method": {"name": "r²SCAN without spin–orbit coupling or phonons, as the bare bands' conductivity masses, averaged over each edge's carriers at 300 K", "program": "The DFT code and BoltzTraP2 26.3.1", "known_error": "In our tests against HSE06 with spin–orbit coupling, r²SCAN's mean masses were 8% off for the electrons of 12 semiconductors and 13% off for the holes of nine, which were mostly too light."}, "notes": ["A carrier's mass is the harmonic mean over directions.", "The distance to the next band is the least at one k-point, among the states within 0.1 eV of the edge.", "The remaining notes are on the crystal's structure and ground state.", "A crystal with this formula and space group has been made, but this one began from another, predicted structure, and needn't have the same arrangement of atoms.", "The gap in r²SCAN is typically 20 to 30% too narrow, by our tests."], "structure": {"cell": {"a": 18.728, "b": 2.96, "c": 4.691}, "sites": [["Ti", "4c", 0.0697, 0.25, 0.0536], ["Ti", "4c", 0.3114, 0.25, 0.0521], ["O", "4c", 0.1404, 0.25, 0.3444], ["O", "4c", 0.2378, 0.25, 0.7235], ["O", "4c", 0.3841, 0.25, 0.3354], ["O", "4c", 0.4823, 0.25, 0.7085]], "relaxed_in": "r²SCAN", "starting_structure": "a calculated one from the Materials Project"}, "values": {"electron_mass_mₑ": 2.9, "electron_masses_by_direction_mₑ": {"along b": 1.8, "along a": 3.7, "along c": 4.9}, "electron_density_of_states_mass_mₑ": 3.3, "effective_density_of_conduction_states_at_300_K_per_cm3": 1.5e+20, "conduction_bottom_at": "Γ", "distance_to_the_next_conduction_band_eV": 0.0, "hole_mass_mₑ": 2.2, "hole_masses_by_direction_mₑ": {"along c": 1.4, "along b": 3.0, "along a": 3.2}, "hole_density_of_states_mass_mₑ": 2.1, "effective_density_of_valence_states_at_300_K_per_cm3": 7.8e+19, "valence_top_at": "Γ", "distance_to_the_next_valence_band_eV": 0.0}, "measured": ["Measured on TiO2 (anatase, I41/amd): electron mass 1 m_e (single crystal).", "Measured on TiO2 (anatase, I41/amd): electron mass 1 m_e (smallest effective mass, slightly oxygen-deficient).", "Measured on TiO2 (anatase, I41/amd): electron mass 1 m_e (approximate).", "Measured on TiO2 (anatase, I41/amd): hole mass 0.8 m_e.", "Measured on TiO2 (anatase, I41/amd): hole mass 0.8 m_e (298 K)."], "ground_state": {"method": "r²SCAN", "program": "dft", "energy_above_hull_meV_per_atom": 39, "magnetic_order": "none"}, "notes_on_the_results": {"notes": ["The remaining notes are on the crystal's structure and ground state.", "The crystal lies 39 meV per atom above another structure of this formula, a measured one (COD 7206075) in space group I4_1/amd."]}, "run_times": {"this_property": ["r²SCAN single point with band energies, 5 runs (24 atoms, 32 k-points): from 9 s (bands at 54 k-points) to 27 s (bands at 320 k-points) on 16 vCPUs (AMD EPYC), summing to 91 s.", "r²SCAN single point with band energies (24 atoms, 32 k-points, bands at 9 k-points): 12 s on 4 vCPUs (AMD EPYC).", "BoltzTraP2, band interpolation and Boltzmann transport (24 atoms, 13 bands, 554 irreducible k-points): 32 s on 4 vCPUs (AMD EPYC).", "Together these used 27 vCPU-minutes."]}}